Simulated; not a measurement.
{"formula": "MgP4", "space_group": "P2_1/c", "property": "Seebeck coefficient against doping and temperature", "of": {"carriers": "holes"}, "method": {"name": "Boltzmann equation at a constant relaxation time, on r²SCAN's bands with spin–orbit coupling", "program": "The DFT code and BoltzTraP2 26.3.1", "known_error": "In our tests on 18 doped crystals with gaps under 1 eV in r²SCAN, it missed 76 measured coefficients by 24 μV/K in the median, and nine in ten by under 100."}, "notes": ["BoltzTraP2 interpolated the bands from 468 k-points that symmetry leaves distinct, and misses further points near the edges by about 1 meV.", "Each mass is that of one parabolic band with as many holes and the same conductivity or Seebeck coefficient. Those are of the holes alone, and count the undoped crystal's own among them.", "The values without an axis are for grains of all orientations side by side. In so low a symmetry the axes are the conductivity's principal ones, which are found anew at each doping and temperature.", "While one sign of carrier conducts, the coefficient depends on how the relaxation time changes with energy, and not on its length. The second set of values has scattering in proportion to the density of states, which in doped crystals missed measurements by more, nearly always falling short, and sometimes had the wrong sign.", "The highest power factor is sought among the dopings of 10¹⁷ to 10²¹ per cm³ that give the coefficient the carriers' own sign, and leave the Fermi level within 0.5 eV of the gap.", "Doping only moves the Fermi level in the static crystal's bands, which is crude at 10²¹ per cm³. Phonon drag and polarons are left out, and whether the crystal can be so doped or so heated isn't calculated."], "caution": "Some of these results are doubtful; see the notes after them.", "structure": {"cell": {"a": 5.176, "b": 5.104, "c": 7.56, "beta": 98.76}, "sites": [["Mg", "2a", 0, 0, 0], ["P", "4e", 0.2536, 0.206, 0.7536], ["P", "4e", 0.3975, 0.6086, 0.0994]], "relaxed_in": "r²SCAN", "starting_structure": "a measured one from the Crystallography Open Database"}, "values": {"net_doping_per_cm3": [1e+18, 1e+19, 1e+20, 1e+21], "seebeck_coefficient_microvolt_per_K": {"300 K": [438, 255, 152, 57], "600 K": [618, 425, 251, 99], "900 K": [247, 483, 306, 129]}, "seebeck_coefficient_with_scattering_by_density_of_states_microvolt_per_K": {"300 K": [343, 157, 19, 43], "600 K": [471, 278, 113, 68], "900 K": [94, 351, 188, 86]}, "seebeck_coefficient_by_axis_microvolt_per_K": {"best conducting": {"300 K": [443, 259, 147, 53], "600 K": [613, 419, 243, 94], "900 K": [422, 484, 298, 124]}, "second": {"300 K": [421, 238, 150, 67], "600 K": [619, 427, 258, 110], "900 K": [-56, 496, 316, 139]}, "third": {"300 K": [450, 269, 171, 57], "600 K": [631, 443, 264, 98], "900 K": [326, 462, 311, 128]}}, "conductivity_over_relaxation_time_1e18_per_ohm_m_s": {"300 K": [0.056, 0.54, 4.6, 37], "600 K": [0.044, 0.44, 4.1, 36], "900 K": [0.087, 0.39, 3.8, 34]}, "conductivity_over_relaxation_time_by_axis_1e18_per_ohm_m_s": {"best conducting": {"300 K": [0.096, 0.94, 8.1, 59], "600 K": [0.075, 0.74, 7.0, 56], "900 K": [0.12, 0.64, 6.1, 53]}, "second": {"300 K": [0.045, 0.43, 3.2, 29], "600 K": [0.033, 0.33, 3.0, 29], "900 K": [0.084, 0.3, 2.9, 28]}, "third": {"300 K": [0.027, 0.26, 2.4, 23], "600 K": [0.025, 0.24, 2.4, 22], "900 K": [0.062, 0.24, 2.3, 20]}}, "undoped_seebeck_coefficient_microvolt_per_K": {"600 K": -39, "900 K": -35}, "undoped_seebeck_coefficient_with_scattering_by_density_of_states_microvolt_per_K": {"600 K": -20, "900 K": -150}, "undoped_seebeck_coefficient_by_axis_microvolt_per_K": {"best conducting": {"600 K": -368, "900 K": -276}, "second": {"600 K": 271, "900 K": 236}, "third": {"600 K": 92, "900 K": 58}}, "undoped_conductivity_over_relaxation_time_1e18_per_ohm_m_s": {"600 K": 0.0033, "900 K": 0.081}, "undoped_conductivity_over_relaxation_time_by_axis_1e18_per_ohm_m_s": {"best conducting": {"600 K": 0.0042, "900 K": 0.11}, "second": {"600 K": 0.0035, "900 K": 0.08}, "third": {"600 K": 0.0021, "900 K": 0.054}}, "undoped_carriers_of_each_sign_per_cm3": {"600 K": 3.4e+16, "900 K": 9.4e+17}, "fermi_level_below_the_valence_band_top_eV": {"300 K": [-0.06, 0.01, 0.1, 0.25], "600 K": [-0.2, -0.08, 0.05, 0.24], "900 K": [-0.35, -0.21, -0.02, 0.22]}, "conductivity_mass_in_electron_masses": {"300 K": [0.5, 0.52, 0.62, 0.77], "600 K": [0.64, 0.65, 0.68, 0.79], "900 K": [0.73, 0.73, 0.75, 0.84]}, "seebeck_mass_in_electron_masses": {"300 K": [0.65, 0.71, 1.3, 1.9], "600 K": [1.3, 1.4, 1.6, 1.8], "900 K": [1.6, 1.6, 1.6, 1.7]}, "highest_power_factor_over_relaxation_time_1e10_W_per_m_K2_s": {"300 K": 16, "600 K": 40, "900 K": 59}, "doping_at_that_power_factor_per_cm3": {"300 K": 4e+20, "600 K": 5e+20, "900 K": 7e+20}, "seebeck_coefficient_at_that_power_factor_microvolt_per_K": {"300 K": 103, "600 K": 143, "900 K": 161}, "gap_of_these_bands_eV": 0.77}, "ground_state": {"method": "r²SCAN", "program": "dft", "energy_above_hull_meV_per_atom": 0, "magnetic_order": "none"}, "notes_on_the_results": {"notes": ["The undoped crystal's own electrons and holes change the coefficient by 10 μV/K or more up to 10¹⁹ per cm³ at 900 K, and the second set's often at heavier doping and lower temperature too. Those values hang on the gap, and on giving electrons and holes the same relaxation time. r²SCAN usually makes a gap too narrow. HSE06 gives these bands a gap of 1.20 eV.", "The bands have a gap of 0.77 eV, against a gap of 0.77 eV without spin–orbit coupling.", "Within 0.3 eV of their top, the valence bands have maxima at Γ (one valley) and at a point near k = (0.25, 0.26, 0.12) (4 valleys, 0.12 eV lower). Here k is in the reciprocal axes of the conventional cell. Valleys with a barrier of under 15 meV between them count as one.", "The undoped values hang on the gap, and the coefficient above all on the assumption that electrons and holes have the same relaxation time. At 600 K they hold only for a perfect crystal, since a real one's defects can outnumber so few carriers. At 300 K the gap is too wide for the sums to give them.", "The remaining notes are on the crystal's structure and ground state.", "At its size, the gap in r²SCAN is typically 20 to 40% too narrow, by our tests, and can be under half the real one."]}, "run_times": {"this_property": ["r²SCAN+SOC single point with band energies, 3 runs (10 atoms, 90 k-points): from 11 s (bands at 63 k-points) to 25 s (bands at 241 k-points) on 16 vCPUs (AMD EPYC), summing to 60 s.", "BoltzTraP2, band interpolation and Boltzmann transport (10 atoms, 8 bands, 468 irreducible k-points): 5 s on 4 vCPUs (AMD EPYC).", "BoltzTraP2, band interpolation and search for valleys (10 atoms, 8 bands, 468 irreducible k-points): 4 s on 4 vCPUs (AMD EPYC).", "Together these used 17 vCPU-minutes."]}}